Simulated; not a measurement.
{"formula": "KMo2SbO8", "space_group": "P-1", "property": "band gap", "method": {"name": "HSE06, without phonons or spin–orbit coupling, but for the values that name the coupling", "program": "dft", "known_error": "In our tests on 25 oxides of early transition metals to which it gave 2 to 4 eV, HSE06 missed the measured gap, mostly an edge of absorption, by 0.4 eV on average, and was usually too wide."}, "notes": ["HSE06's band edges were sought on its k-mesh, at points where the ground state's bands lie at or near their edges, and where its own levels pointed to a narrower gap. So a place that symmetry doesn't fix is usually taken from those bands, and is only rough.", "The change that spin–orbit coupling makes to the gap is from HSE06 made self-consistent with it.", "Coordinates of k are in the reciprocal axes of the conventional cell."], "structure": {"cell": {"a": 4.989, "b": 7.675, "c": 10.357, "alpha": 91.66, "beta": 100.3, "gamma": 106.81}, "sites": [["K", "2i", 0.0694, 0.4634, 0.1927], ["Mo", "2i", 0.1467, 0.2558, 0.5729], ["Mo", "2i", 0.2894, 0.1366, 0.9642], ["Sb", "2i", 0.4372, 0.0218, 0.3015], ["O", "2i", 0.0066, 0.3043, 0.4187], ["O", "2i", 0.1223, 0.0197, 0.1135], ["O", "2i", 0.1335, 0.7957, 0.3255], ["O", "2i", 0.2316, 0.3447, 0.9754], ["O", "2i", 0.3055, 0.0748, 0.5411], ["O", "2i", 0.3703, 0.8348, 0.9368], ["O", "2i", 0.3864, 0.1313, 0.7971], ["O", "2i", 0.3985, 0.4517, 0.6475]], "relaxed_in": "r²SCAN", "starting_structure": "a calculated one from the Materials Project"}, "values": {"band_gap_eV": 3.41, "gap_type": "indirect", "valence_top_at": "zone-boundary point k = (0.5, 0, −0.5)", "conduction_bottom_at": "near k = (−0.3, 0.58, 0.29)", "least_direct_gap_eV": 3.46, "least_direct_gap_at": "near k = (0.36, 0.07, −0.34)", "band_gap_with_spin_orbit_eV": 3.4, "least_direct_gap_with_spin_orbit_eV": 3.45}, "ground_state": {"method": "r²SCAN", "program": "dft", "energy_above_hull_meV_per_atom": 0, "band_gap_eV": 2.62, "band_gap_with_spin_orbit_eV": 2.61, "magnetic_order": "none"}, "run_times": {"this_property": ["HSE06 single point with band energies, 2 runs (24 atoms): 42 s (16 k-points, bands at 3 k-points) and 73 s (30 k-points, bands at 10 k-points) on 16 vCPUs (AMD EPYC).", "HSE06+SOC single point with band energies (24 atoms, 16 k-points, bands at 3 k-points): 2.5 min on 32 vCPUs (AMD EPYC).", "Together these used 1.8 vCPU-hours."]}}